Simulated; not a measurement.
{"series": "decomposition of an adsorbed fragment, as the top layers change (reaction: Si₂H₅* → SiH₂* + SiH₃*; crystal: Si; face: (001)-2×1; cover of the other sites: none; site: the two atoms of one dimer; other atom's group: H)", "what_changes": "the top layers", "about": "These values are gathered from the members' own records, and the series may have further members that aren't given here. A pair of members is compared in the methods that have both. The methods disagree on it if two put it in opposite orders, each by more than any stated margin, and it's otherwise too close to tell if one is within that margin. Signs are counted likewise. A percentage is null where the mean size is within the margin. Agreement between methods doesn't show that they're right.", "quantities": [{"quantity": "the barrier from the lowest earlier minimum on the surface to the saddle, in eV"}, {"quantity": "the largest rise on the whole way from the reactants to the products, any desorption included, in eV"}, {"quantity": "the reaction energy, in eV", "methods_and_checks": ["Plane-wave PAW DFT on slabs in the DFT code, with no zero-point terms. A learned potential proposed the structures, r²SCAN+rVV10 converged them, and any other method is a single point on those. This sort of step missed our check against measurements. Against a barrier that we estimated from the measured lifetime of SiH₃ on Si(001) and an assumed prefactor, with zero-point terms added and the lowest of our mechanisms, r²SCAN+rVV10 was 0.34 eV too low (36% of its size). On the same structures the error was 0.34 eV (37%) in HSE06-D3(BJ), 0.53 eV (56%) in rev-vdW-DF2, 0.40 eV (43%) in RPBE. RPBE has no dispersion term, so can put a state that dispersion binds, as it does a large adsorbed molecule, far too high. The methods' agreement is therefore also counted without it."], "members": [{"member": "the crystal's own, at the two atoms of one dimer (Si–Si₂H₅ and Si–H)", "note": "Its own record lists a doubt.", "r²SCAN+rVV10": -0.88, "HSE06-D3(BJ)": -0.82, "rev-vdW-DF2": -0.78, "RPBE": -0.85}, {"member": "with its top layer of Ge, at the two atoms of one dimer (Ge–Si₂H₅ and Ge–H)", "note": "Its own record lists a doubt.", "r²SCAN+rVV10": -0.46, "HSE06-D3(BJ)": -0.4, "rev-vdW-DF2": -0.3, "RPBE": -0.35}], "agreement": {"margin": 0.03, "all methods but RPBE": {"on_each_member's_sign": {"agree": 2, "disagree": 0}, "on_each_pair's_order": {"agree": 1, "disagree": 0}}, "all methods": {"on_each_member's_sign": {"agree": 2, "disagree": 0}, "on_each_pair's_order": {"agree": 1, "disagree": 0}}, "HSE06-D3(BJ) against r²SCAN+rVV10": {"on_each_member's_sign": {"agree": 2, "disagree": 0}, "on_each_pair's_order": {"agree": 1, "disagree": 0}, "mean_difference": 0.06, "mean_absolute_difference_as_percent_of_the_mean_size": 9.0, "mean_absolute_difference_in_changes_between_members_as_percent_of_their_mean_size": 0.0}, "rev-vdW-DF2 against r²SCAN+rVV10": {"on_each_member's_sign": {"agree": 2, "disagree": 0}, "on_each_pair's_order": {"agree": 1, "disagree": 0}, "mean_difference": 0.13, "mean_absolute_difference_as_percent_of_the_mean_size": 19.4, "mean_absolute_difference_in_changes_between_members_as_percent_of_their_mean_size": 14.3}, "RPBE against r²SCAN+rVV10": {"on_each_member's_sign": {"agree": 2, "disagree": 0}, "on_each_pair's_order": {"agree": 1, "disagree": 0}, "mean_difference": 0.07, "mean_absolute_difference_as_percent_of_the_mean_size": 10.4, "mean_absolute_difference_in_changes_between_members_as_percent_of_their_mean_size": 19.0}}}]}